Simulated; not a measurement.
{"material": "amorphous SiO₂/largely crystalline HfO₂ with an oxide layer of 75% Lu and 25% P", "family": "dipole layers between amorphous silica and largely crystalline hafnia", "design": {"dopant": "Lu", "codopant": "P", "share": 25}, "added_cations_1e14_per_cm2": {"Lu": 5.44, "P": 1.81}, "method": "Learned potentials made this structure. NEP89 quenched the two films, and PET-MAD relaxed them, and then, with every mass set to 25 u, melted the middle of the stack at 5000 K, held it at 3200 K for 4.5 ps, cooled it to 1400 K in 9 ps and then to 100 K, and relaxed it. r²SCAN at 500 eV (PAW, Γ point, dipole correction) then relaxed it for up to 12 steps, towards 0.12 eV/Å. Atoms tagged 0 stayed where the potentials put them, and those tagged 2 moved as one body. The undoped stacks' and crystalline oxides' values were calculated beforehand in the DFT code, with the same PAW files. A threshold shift is the vacuum step of a blank, which is the same stack with a layer of HfO₂, less this stack's. In trials with P alone, no chain of bonds joined the silica to the hafnia in 3 of 16 cells. The shift of such a cell is that of two separate faces with the oxide between them, and not of a bonded gate stack.", "check_against_measurements": "This method missed its check: for six elements, differences between mean shifts were 0.32 V off, where 0.25 was allowed and predicting no change gives 0.44. That supports a large change's direction, and not its size. The other quantities are unchecked. No measured shift was compared for Lu. No measured shift was compared for P.", "limits": "There is no silicon channel, gate metal or fixed charge, and the layer was put at the interface by hand. The potentials have no explicit long-range electrostatics. PET-MAD's energies favour large dipoles more than r²SCAN's do, so it probably exaggerates differences between layers. The slab's free faces can set its gap. The melt's height is fixed by an assumed volume for each oxide, which the added thickness mostly repeats.", "note": "This is one small glass. Its step scatters from glass to glass by 0.6 to 1.2 V, depending on the layer, so only the mean of many is a prediction. A state's shares are as the DFT code divides it among the atoms, and another division would give other shares.", "zero_of_the_shifts": "The blank only adds HfO₂ to HfO₂, which should shift nothing, yet its vacuum step lies 0.26 ± 0.05 V from that of the stack with no layer, for an unknown cause. So the zero of these shifts is unsure by about that much, and those from the blank were mostly more negative than the measured ones.", "threshold_shift_of_all_cells_V": {"mean": -0.301, "standard_error": 0.088, "cells": 125, "mean_from_the_stack_with_no_layer": -0.046}, "r2SCAN": {"vacuum_step_hafnia_less_silica_eV": -1.931, "slab_gap_eV": 3.343, "highest_filled_state_shares": {"Si": 0.04, "O": 0.92, "Hf": 0.0, "Lu": 0.04, "P": 0.0}, "lowest_empty_state_shares": {"Si": 0.0, "O": 0.4, "Hf": 0.6, "Lu": 0.0, "P": 0.0}, "threshold_shift_V": 0.391, "largest_force_left_eV_per_angstrom": 0.102, "dopants": {"Lu": {"effective_coordination_number": 4.89, "oxygen_bond_angstrom": 2.21, "share_of_its_oxygens_on_Si": 0.58, "share_of_its_oxygens_on_Hf": 0.29}, "P": {"effective_coordination_number": 3.93, "oxygen_bond_angstrom": 1.531, "share_of_its_oxygens_on_Si": 0.12, "share_of_its_oxygens_on_Hf": 0.5}}, "Si_O_Si_bridges": 40, "oxygens_on_one_Si": 16, "O_O_bonds": 0}, "structure_from_the_learned_potentials": {"cell_angstrom": [10.5, 10.5, 30.0], "elements": "Si O Si O O O O Si Si Si O Si Si O O O O O Si O O O Si Si O O Si O O Si Si O Si O O O O O Si O O Si O O O O O Si Si O O O O Si Si O O O O O O Si Si O O O O Si O Si O O O Hf Hf O Hf Hf O Hf Hf O O O O O O O O O Hf Hf Hf O O O O O O O Hf Hf Hf Hf O O O O Hf O O O Hf O O Hf O O O O O Hf O O O O O Hf O O O O Hf O Hf Hf Hf Hf O O O O O Hf O O O O Lu O Lu O Lu Lu O P O Lu Lu O O O P O O O", "tags": "1111100100001101100111010101011000010011100001010010110000011100101110112221112112112111112221111212111212121111121222121121221211121111121112211111111111111111111111", "positions_angstrom": [[7.337, 6.858, 10.076], [1.386, 0.772, 12.734], [0.71, 4.262, 10.508], [3.273, 2.379, 11.85], [7.085, 0.688, 9.649], [4.228, 0.771, 6.2], [3.615, 0.023, 8.554], [3.12, 5.756, 9.895], [8.544, 1.323, 6.315], [1.654, 8.799, 6.82], [7.317, 7.693, 6.297], [6.32, 3.353, 6.352], [8.922, 4.159, 14.166], [7.309, 5.562, 11.099], [10.498, 6.438, 8.741], [8.361, 3.53, 12.669], [8.595, 7.752, 10.607], [3.289, 8.769, 6.651], [4.272, 9.977, 7.169], [6.053, 7.804, 10.285], [1.654, 3.235, 15.93], [1.86, 3.995, 18.704], [1.027, 1.058, 6.031], [6.521, 2.212, 9.371], [3.034, 5.487, 8.216], [5.142, 2.299, 10.158], [7.544, 6.204, 6.939], [6.89, 8.485, 13.162], [8.376, 9.32, 8.18], [8.213, 4.217, 11.154], [0.621, 9.957, 13.311], [3.107, 3.1, 7.326], [0.102, 6.146, 7.161], [7.594, 2.522, 5.767], [7.888, 10.376, 5.9], [7.182, 8.397, 16.211], [9.104, 5.886, 6.632], [1.35, 9.315, 8.361], [4.524, 3.255, 11.308], [9.538, 10.287, 10.254], [0.836, 3.013, 11.522], [2.081, 4.222, 7.861], [1.308, 1.248, 7.636], [0.946, 4.78, 6.854], [2.177, 1.953, 5.253], [1.662, 5.591, 10.693], [8.712, 1.345, 7.96], [5.676, 9.639, 13.19], [7.343, 9.203, 6.9], [6.665, 4.953, 6.359], [7.636, 3.173, 10.073], [1.139, 9.95, 5.773], [6.616, 0.468, 12.869], [4.768, 7.71, 11.289], [8.544, 0.18, 9.084], [5.803, 9.532, 7.292], [6.145, 2.661, 7.83], [0.892, 7.412, 6.511], [7.179, 6.339, 8.518], [9.679, 4.709, 10.682], [1.26, 3.628, 9.121], [1.831, 1.735, 11.568], [2.012, 0.276, 8.748], [4.918, 3.121, 5.515], [3.528, 7.292, 10.246], [10.025, 1.533, 5.671], [1.771, 0.823, 10.207], [1.075, 4.647, 15.381], [4.064, 4.609, 10.513], [3.613, 2.255, 6.026], [4.956, 6.579, 12.374], [4.639, 9.202, 11.974], [1.991, 9.55, 22.898], [8.997, 7.879, 24.029], [0.258, 5.442, 22.42], [0.108, 6.183, 20.492], [9.007, 2.506, 21.751], [8.725, 8.766, 17.295], [9.007, 4.453, 22.926], [3.695, 5.021, 18.842], [5.512, 7.648, 20.139], [7.248, 6.634, 24.156], [1.962, 6.552, 18.732], [7.292, 1.047, 21.601], [5.496, 1.487, 23.603], [0.3, 8.833, 20.755], [10.468, 9.133, 16.631], [8.988, 4.185, 18.575], [2.12, 1.502, 19.694], [1.886, 9.484, 18.924], [3.738, 0.152, 23.436], [7.24, 0.151, 23.447], [5.495, 7.888, 24.022], [7.187, 8.793, 20.505], [3.645, 3.495, 21.44], [3.778, 8.771, 20.556], [3.182, 0.45, 17.304], [3.75, 9.074, 24.739], [9.205, 7.081, 18.429], [8.998, 1.483, 23.619], [0.297, 0.257, 19.629], [2.146, 2.27, 17.598], [3.757, 0.06, 19.553], [3.758, 5.446, 22.419], [3.746, 6.198, 20.506], [1.997, 1.487, 23.601], [5.497, 1.266, 19.764], [1.986, 6.98, 22.222], [6.987, 4.698, 19.173], [3.735, 0.932, 21.548], [8.928, 1.566, 19.722], [4.969, 9.738, 14.612], [1.969, 2.51, 21.813], [5.508, 4.46, 22.916], [5.256, 3.944, 19.757], [0.237, 0.149, 23.446], [5.488, 6.979, 22.216], [3.748, 6.632, 24.159], [7.38, 6.208, 20.495], [0.243, 9.069, 24.747], [2.279, 5.706, 14.889], [7.254, 0.191, 19.644], [7.237, 9.072, 24.747], [0.036, 4.4, 14.159], [2.007, 4.457, 22.917], [0.248, 6.628, 24.166], [7.343, 3.61, 21.095], [7.263, 5.444, 22.418], [0.247, 3.511, 21.34], [7.66, 0.286, 17.559], [5.545, 3.495, 12.502], [5.497, 9.552, 22.887], [1.864, 9.468, 16.484], [0.324, 1.322, 17.736], [0.194, 5.4, 18.535], [9.082, 7.795, 20.359], [5.433, 2.532, 21.516], [1.994, 7.882, 24.027], [6.719, 3.299, 17.553], [5.619, 6.236, 18.662], [0.246, 0.993, 21.565], [9.001, 6.976, 22.221], [8.991, 9.546, 22.901], [1.982, 7.771, 20.275], [4.61, 6.77, 15.096], [5.551, 3.876, 15.378], [4.22, 3.025, 17.457], [9.601, 10.336, 13.725], [8.801, 2.285, 17.361], [1.596, 9.626, 14.581], [8.471, 9.611, 12.172], [5.386, 9.393, 18.708], [5.75, 9.905, 16.541], [6.586, 2.386, 13.889], [8.489, 2.929, 15.185], [5.512, 2.972, 16.586], [0.284, 5.384, 16.576], [0.082, 8.093, 10.109], [6.324, 6.576, 13.929], [2.767, 7.734, 16.377], [3.618, 5.468, 16.926], [5.784, 1.565, 15.995], [3.348, 6.429, 15.79], [9.106, 9.574, 19.177], [0.365, 8.817, 12.137], [8.05, 5.47, 14.336]]}, "structure_after_r2SCAN": {"cell_angstrom": [10.5, 10.5, 30.0], "elements": "Si O Si O O O O Si Si Si O Si Si O O O O O Si O O O Si Si O O Si O O Si Si O Si O O O O O Si O O Si O O O O O Si Si O O O O Si Si O O O O O O Si Si O O O O Si O Si O O O Hf Hf O Hf Hf O Hf Hf O O O O O O O O O Hf Hf Hf O O O O O O O Hf Hf Hf Hf O O O O Hf O O O Hf O O Hf O O O O O Hf O O O O O Hf O O O O Hf O Hf Hf Hf Hf O O O O O Hf O O O O Lu O Lu O Lu Lu O P O Lu Lu O O O P O O O", "tags": "1111100100001101100111010101011000010011100001010010110000011100101110112221112112112111112221111212111212121111121222121121221211121111121112211111111111111111111111", "positions_angstrom": [[7.288, 6.844, 10.066], [1.36, 0.705, 12.759], [0.656, 4.209, 10.506], [3.218, 2.326, 11.837], [7.086, 0.677, 9.67], [4.228, 0.771, 6.2], [3.615, 0.023, 8.554], [3.035, 5.731, 9.884], [8.544, 1.323, 6.315], [1.654, 8.799, 6.82], [7.317, 7.693, 6.297], [6.32, 3.353, 6.352], [8.622, 3.935, 14.105], [7.26, 5.556, 11.092], [10.498, 6.438, 8.741], [8.123, 3.414, 12.585], [8.534, 7.762, 10.571], [3.289, 8.769, 6.651], [4.272, 9.977, 7.169], [5.962, 7.733, 10.191], [1.28, 2.717, 15.722], [1.361, 3.355, 18.472], [1.027, 1.058, 6.031], [6.478, 2.19, 9.356], [3.034, 5.487, 8.216], [5.092, 2.258, 10.137], [7.544, 6.204, 6.939], [6.838, 8.427, 12.962], [8.376, 9.32, 8.18], [8.125, 4.188, 11.116], [0.469, 9.956, 13.297], [3.107, 3.1, 7.326], [0.102, 6.146, 7.161], [7.594, 2.522, 5.767], [7.888, 10.376, 5.9], [6.697, 7.79, 15.906], [9.104, 5.886, 6.632], [1.35, 9.315, 8.361], [4.43, 3.231, 11.25], [9.551, 10.291, 10.236], [0.775, 2.936, 11.496], [2.081, 4.222, 7.861], [1.308, 1.248, 7.636], [0.946, 4.78, 6.854], [2.177, 1.953, 5.253], [1.602, 5.537, 10.715], [8.712, 1.345, 7.96], [5.552, 9.492, 12.996], [7.343, 9.203, 6.9], [6.665, 4.953, 6.359], [7.584, 3.182, 9.997], [1.139, 9.95, 5.773], [6.398, 0.387, 12.837], [4.668, 7.691, 11.174], [8.544, 0.18, 9.084], [5.803, 9.532, 7.292], [6.145, 2.661, 7.83], [0.892, 7.412, 6.511], [7.179, 6.339, 8.518], [9.621, 4.643, 10.702], [1.246, 3.618, 9.114], [1.778, 1.672, 11.574], [2.012, 0.276, 8.748], [4.918, 3.121, 5.515], [3.406, 7.277, 10.189], [10.025, 1.533, 5.671], [1.738, 0.763, 10.221], [0.779, 4.17, 15.188], [3.987, 4.578, 10.47], [3.613, 2.255, 6.026], [4.832, 6.654, 12.348], [4.553, 9.229, 11.727], [1.49, 8.888, 22.639], [8.496, 7.217, 23.769], [-0.243, 4.78, 22.161], [-0.385, 5.547, 20.242], [8.513, 1.842, 21.494], [8.27, 8.092, 17.01], [8.506, 3.791, 22.666], [3.196, 4.395, 18.602], [5.034, 7.009, 19.898], [6.747, 5.972, 23.897], [1.482, 5.933, 18.511], [6.808, 0.375, 21.334], [4.994, 0.824, 23.344], [-0.211, 8.208, 20.505], [10.011, 8.315, 16.304], [8.544, 3.532, 18.31], [1.589, 0.869, 19.477], [1.359, 8.848, 18.668], [3.237, -0.511, 23.176], [6.738, -0.511, 23.188], [4.994, 7.225, 23.763], [6.715, 8.154, 20.3], [3.139, 2.838, 21.17], [3.284, 8.136, 20.269], [2.81, -0.15, 17.205], [3.249, 8.411, 24.479], [8.684, 6.415, 18.177], [8.497, 0.821, 23.359], [-0.224, -0.377, 19.384], [1.67, 1.659, 17.351], [3.281, -0.549, 19.312], [3.257, 4.783, 22.159], [3.256, 5.566, 20.266], [1.496, 0.825, 23.341], [5.003, 0.656, 19.52], [1.485, 6.318, 21.962], [6.519, 4.078, 18.925], [3.227, 0.283, 21.298], [8.462, 0.909, 19.45], [4.766, 9.224, 14.358], [1.468, 1.846, 21.546], [5.007, 3.797, 22.656], [4.796, 3.373, 19.565], [-0.264, -0.513, 23.186], [4.987, 6.317, 21.957], [3.246, 5.97, 23.9], [6.895, 5.571, 20.262], [-0.258, 8.407, 24.488], [1.978, 5.2, 14.651], [6.751, -0.475, 19.379], [6.736, 8.41, 24.488], [-0.265, 4.037, 13.973], [1.506, 3.795, 22.658], [-0.253, 5.966, 23.906], [6.865, 2.951, 20.835], [6.762, 4.781, 22.159], [-0.255, 2.858, 21.082], [7.184, -0.333, 17.277], [5.426, 3.537, 12.444], [4.995, 8.89, 22.627], [1.384, 8.869, 16.417], [-0.11, 0.62, 17.439], [-0.289, 4.764, 18.295], [8.579, 7.147, 20.103], [4.94, 1.904, 21.253], [1.493, 7.22, 23.768], [6.244, 2.603, 17.418], [5.163, 5.62, 18.419], [-0.27, 0.338, 21.32], [8.499, 6.314, 21.961], [8.49, 8.884, 22.642], [1.488, 7.14, 20.039], [4.342, 6.169, 14.95], [5.09, 3.39, 15.336], [3.723, 2.46, 17.317], [9.455, 10.414, 13.645], [8.348, 1.668, 17.106], [1.307, 9.537, 14.634], [8.377, 9.618, 12.071], [4.984, 8.781, 18.518], [5.266, 9.398, 16.334], [6.281, 2.278, 13.784], [8.137, 2.677, 15.081], [5.016, 2.386, 16.448], [-0.03, 4.895, 16.378], [0.047, 8.1, 10.091], [6.18, 6.594, 13.968], [2.456, 7.256, 16.094], [3.156, 4.951, 16.738], [5.246, 1.024, 15.79], [3.033, 5.912, 15.569], [8.599, 8.912, 18.886], [0.222, 8.799, 12.155], [7.802, 5.264, 14.392]]}, "run_times": ["melt and quench of 2 cells with the learned potential PET-MAD, 64 runs (166 atoms): 4,031 to 7,036 s each on 4 vCPUs (AMD EPYC).", "r²SCAN relaxation, 126 runs (166 atoms): 109 to 1,159 s each on 16 vCPUs (AMD EPYC, Intel Xeon).", "HSE06 single point, 4 runs (166 atoms): 487 to 1,197 s each on 16 vCPUs (AMD EPYC, Intel Xeon)."]}